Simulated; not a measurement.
{"formula": "InSb", "space_group": "F-43m", "property": "relaxed structure and ground state", "method": {"name": "rev-vdW-DF2", "program": "VASP 6.6.1", "in_general": "The crystal is relaxed with density functional theory in VASP, a plane-wave PAW code, using rev-vdW-DF2, a nonlocal van der Waals functional, with spin. DFT starts from a learned potential's guess (PET-MAD or PET-OMat) where that lies near the starting structure, and from the starting structure too where the guess goes far. A few collinear magnetic orders are tried wherever a moment survives, and the relaxation keeps the starting symmetry unless such an order lowers it. All this is at 0 K, for perfectly ordered crystals, without zero-point energy, spin–orbit coupling or a Hubbard U. VASP gives the energies, forces and stresses, and our own optimiser moves the atoms and the cell, with the stress corrected for the finite cutoff."}, "structure": {"cell": {"a": 6.586}, "sites": [["In", "4a", 0, 0, 0], ["Sb", "4c", 0.25, 0.25, 0.25]], "relaxed_in": "rev-vdW-DF2", "starting_structure": "a measured one from the Crystallography Open Database", "before_relaxation": {"space_group": "F-43m", "cell": {"a": 6.487}, "sites": [["In", "4a", 0, 0, 0], ["Sb", "4c", 0.25, 0.25, 0.25]]}}, "values": {"volume_Å3_per_atom": 35.72, "density_g_per_cm3": 5.5, "formation_energy_eV_per_atom": -0.076, "band_gap_eV": 0.0, "magnetic_order": "none"}, "measured": ["Measured at an unlisted temperature: a = 6.478 Å (Wyckoff, Crystal Structures, volume 1, 1963; COD 9008853). The relaxed volume is 5.1% larger.", "The calculation began from the structure of COD 1538815 (Kolm et al., Physical Review 108, 965, 1957)."], "notes_on_the_results": {"notes": ["Relaxed InSb: space group F-43m, 2 atoms in the primitive cell, 35.72 Å³ per atom, 5.50 g/cm³", "Neighbours: In has 4 Sb at 2.85 Å [tetrahedron]. Sb has 4 In at 2.85 Å [tetrahedron].", "Formation energy: −0.076 eV per atom, from tetragonal In (space group I4/mmm) and rhombohedral Sb (space group R-3m).", "Magnetism: no moments survive from a start with parallel spins.", "Band gap (rev-vdW-DF2): none, or under 0.05 eV, as the valence and conduction bands touch or nearly do. The density of states at the Fermi level, averaged over about 0.1 eV, is under 0.02 per eV per atom."]}, "run_times": {"this_calculation": ["VASP, rev-vdW-DF2 single point (2 atoms, 4×4×4 k-mesh, spin-polarised, light settings): 21 s on 16 vCPUs (AMD EPYC).", "The learned potential PET-OMat, finite-difference Hessian to precondition DFT's relaxation, 2 runs (2 atoms): 8 to 9 s each on 4 vCPUs (AMD EPYC).", "VASP, rev-vdW-DF2 relaxation, 2 runs (2 atoms, 3 steps): 55 s (9×9×9 k-mesh) and 90 s (12×12×12 k-mesh) on 16 vCPUs (AMD EPYC).", "VASP, rev-vdW-DF2 single point with band energies (2 atoms, 9×9×9 k-mesh, bands at 265 k-points): 49 s on 16 vCPUs (AMD EPYC).", "Together these used 58 vCPU-minutes."]}}